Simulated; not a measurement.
{"material": "amorphous SiO₂/largely crystalline HfO₂ with an oxide layer of 50% Dy and 50% Zr, at 10.9×10¹⁴ cations/cm²", "family": "thinner and thicker dipole layers between amorphous silica and largely crystalline hafnia", "design": {"dopant": "Dy", "codopant": "Zr", "share": 50, "cations": 12}, "added_cations_1e14_per_cm2": {"Dy": 5.44, "Zr": 5.44}, "method": "Learned potentials made this structure. NEP89 quenched the two films, and PET-MAD relaxed them, and then, with every mass set to 25 u, melted the middle of the stack at 5000 K, held it at 3200 K for 4.5 ps, cooled it to 1400 K in 9 ps and then to 100 K, and relaxed it. r²SCAN in our DFT code at 500 eV (PAW, Γ point, dipole correction) then relaxed it for up to 12 steps, towards 0.12 eV/Å. Atoms tagged 0 stayed where the potentials put them, and those tagged 2 moved as one body. The undoped stacks' and crystalline oxides' values were calculated beforehand in our DFT code, with the same PAW files. A threshold shift is the vacuum step of a blank, which is the same stack with a layer of HfO₂, less this stack's. The learned potential is poor for open 4f shells, so it melted Y in place of Dy, and only the DFT relaxation tells the two apart. There Dy is trivalent, with its 4f electrons held in the core, so their levels are left out of the gap. The blank's layer has as many cations as this one. What HSE06 adds to the blank is taken from a blank with eight. No cell was tested for whether bonds still join the silica to the hafnia.", "check_against_measurements": "At this dose the method failed its check. With La, Al and Y, mean shifts from the blank were 0.37 V off, where predicting no shift gives 0.29, though the three came out in the measured order. From the stack with no layer, which wasn't the check's zero, they were 0.20 V off. The measured values were interpolated or scaled from other doses, and the other elements and quantities are unchecked at this one. Measured with Dy alone, in other stacks: about −0.25 V from a 1 nm cap, of which an unknown share reached the interface (Van Elshocht et al., Journal of Vacuum Science and Technology B 27, 209, 2009). No measured shift was compared for Zr.", "limits": "There is no silicon channel, gate metal or fixed charge, and the layer was put at the interface by hand. The potentials have no explicit long-range electrostatics. PET-MAD's energies favour large dipoles more than r²SCAN's do, so it probably exaggerates differences between layers. The slab's free faces can set its gap. The melt's height is fixed by an assumed volume for each oxide, which the added thickness mostly repeats.", "note": "This is one small glass. Its step scatters from glass to glass by 0.6 to 1.2 V, depending on the layer, so only the mean of many is a prediction. A state's shares are as our DFT code divides it among the atoms, and another division would give other shares.", "caution": "Some of these results are doubtful; see the notes after them.", "zero_of_the_shifts": "The blank only adds HfO₂ to HfO₂, which should shift nothing, yet its vacuum step lies 0.41 ± 0.05 V from that of the stack with no layer, for an unknown cause. So the zero of these shifts is unsure by about that much, and those from the blank were mostly more negative than the measured ones. This layer's mean shift is negative from the blank and positive from the stack with no layer, so the calculation doesn't show which way it moves a threshold.", "threshold_shift_of_all_cells_V": {"mean": -0.297, "standard_error": 0.068, "cells": 128, "mean_from_the_stack_with_no_layer": 0.113}, "r2SCAN": {"vacuum_step_hafnia_less_silica_eV": -1.138, "slab_gap_eV": 4.185, "highest_filled_state_shares": {"O": 0.95, "Si": 0.0, "Hf": 0.05, "Zr": 0.0, "Dy": 0.0}, "lowest_empty_state_shares": {"O": 0.41, "Si": 0.0, "Hf": 0.42, "Zr": 0.15, "Dy": 0.01}, "threshold_shift_V": -0.518, "largest_force_left_eV_per_angstrom": 0.089, "dopants": {"Dy": {"effective_coordination_number": 5.48, "oxygen_bond_angstrom": 2.271, "share_of_its_oxygens_on_Si": 0.38, "share_of_its_oxygens_on_Hf": 0.54}, "Zr": {"effective_coordination_number": 5.55, "oxygen_bond_angstrom": 2.092, "share_of_its_oxygens_on_Si": 0.31, "share_of_its_oxygens_on_Hf": 0.55}}, "Si_O_Si_bridges": 40, "oxygens_on_one_Si": 17, "O_O_bonds": 0}, "structure_from_the_learned_potentials": {"cell_angstrom": [10.5, 10.5, 30.0], "elements": "O O O O O O O O Si O Si O O O Si O Si O O Si O Si O O Si Si Si O O O Si O O O Si O Si O O O Si O O O O O O O O Si Si Si Si O Si O O O O Si O O Si O Si O Si O O O Si Si Hf O O Hf Hf O O O O Hf O O O O O Hf O Hf O O O O Hf O O Hf O Hf O Hf O O O O O O Hf O O O O Hf Hf Hf O Hf O O Hf O O O Hf O Hf O O O Hf Hf O O Hf O Hf O O O Hf O Hf O O O O O Zr O O Zr O O Zr Dy Dy O O Dy O O O Zr O O Dy O O Zr O Dy Zr O Dy O O", "tags": "001010101101101100101000000111100101010101101000101000101111001110101011212122221212212111121121211212122211222212112122112122122122112111121211111111111111111111111111111111111", "positions_angstrom": [[5.346, 7.885, 5.345], [6.791, 5.822, 5.746], [7.192, 1.449, 10.36], [0.037, 2.566, 6.561], [6.089, 6.011, 11.942], [3.437, 4.273, 7.98], [8.491, 4.926, 12.381], [1.665, 0.792, 5.593], [2.68, 7.376, 10.323], [9.644, 1.812, 9.5], [1.586, 2.216, 6.355], [7.385, 4.915, 9.894], [1.581, 8.123, 11.384], [2.336, 8.826, 7.092], [8.271, 0.877, 9.285], [1.545, 3.228, 9.607], [7.77, 0.373, 6.194], [4.191, 5.452, 5.722], [6.512, 3.407, 11.947], [1.474, 7.513, 7.568], [5.083, 1.3, 11.984], [8.383, 5.905, 6.015], [7.542, 0.557, 7.79], [5.347, 9.317, 7.542], [9.937, 8.491, 5.805], [5.214, 8.133, 8.656], [2.143, 9.734, 5.731], [10.495, 3.301, 11.613], [6.622, 8.174, 9.582], [3.929, 8.232, 9.649], [1.735, 6.59, 15.293], [5.153, 6.782, 7.741], [8.458, 3.424, 7.881], [3.618, 3.558, 12.462], [2.932, 2.97, 8.795], [2.156, 8.187, 15.353], [5.375, 6.476, 6.144], [10.104, 8.589, 12.921], [8.534, 5.994, 7.641], [5.066, 6.211, 14.287], [9.028, 3.075, 6.383], [7.433, 8.929, 12.06], [9.926, 4.587, 9.497], [8.937, 9.77, 5.895], [0.238, 6.004, 12.139], [9.098, 7.178, 5.269], [3.725, 9.862, 5.29], [1.899, 6.135, 6.788], [8.654, 9.911, 9.868], [8.52, 4.809, 8.751], [7.926, 8.595, 10.503], [2.922, 4.879, 6.549], [5.168, 9.394, 5.913], [10.449, 7.977, 7.26], [8.201, 5.802, 18.735], [0.84, 8.941, 5.026], [9.232, 7.583, 10.664], [2.563, 1.214, 12.218], [0.076, 6.458, 15.453], [0.004, 3.145, 9.992], [6.382, 10.398, 5.48], [2.355, 1.893, 7.742], [0.01, 7.561, 11.736], [3.892, 2.422, 9.979], [6.623, 1.79, 11.842], [8.192, 1.866, 5.686], [3.754, 2.18, 11.617], [2.261, 3.598, 5.758], [1.621, 7.192, 9.106], [8.988, 4.465, 5.531], [10.06, 4.582, 12.552], [7.122, 4.859, 11.52], [3.876, 2.403, 24.548], [1.434, 7.7, 21.291], [2.587, 4.156, 24.918], [2.885, 3.85, 16.889], [1.21, 4.155, 23.449], [0.088, 9.405, 23.152], [7.868, 5.898, 22.958], [7.862, 9.4, 22.957], [1.586, 9.515, 19.269], [3.873, 9.403, 24.549], [9.143, 9.833, 15.301], [5.341, 5.904, 23.151], [5.027, 7.653, 24.97], [7.876, 9.009, 17.333], [2.614, 9.403, 22.966], [8.931, 10.187, 13.367], [9.722, 2.453, 20.509], [0.309, 3.958, 19.44], [1.132, 5.916, 19.459], [7.832, 7.652, 24.91], [3.862, 10.402, 17.419], [2.554, 5.725, 16.415], [1.21, 7.656, 23.45], [2.299, 2.91, 15.352], [2.582, 0.653, 24.92], [5.408, 7.476, 19.427], [9.656, 9.345, 20.455], [3.878, 5.903, 24.546], [8.38, 0.668, 19.278], [6.462, 4.155, 23.444], [6.819, 0.676, 21.363], [10.273, 7.656, 24.974], [5.029, 4.154, 24.971], [2.584, 7.656, 24.922], [6.375, 2.452, 19.201], [1.435, 4.136, 21.234], [9.121, 9.403, 24.541], [2.618, 5.907, 22.965], [0.091, 2.406, 23.152], [5.337, 9.405, 23.154], [4.086, 5.775, 19.329], [9.123, 2.404, 24.542], [5.049, 0.89, 18.672], [2.751, 9.486, 20.906], [5.024, 0.654, 24.973], [2.788, 2.377, 20.815], [7.831, 0.656, 24.906], [10.271, 0.654, 24.97], [9.046, 7.871, 16.123], [6.616, 7.81, 21.107], [7.834, 4.157, 24.919], [3.863, 2.807, 18.846], [6.454, 0.655, 23.441], [7.865, 2.412, 22.958], [7.622, 9.476, 20.665], [0.094, 5.906, 23.157], [10.276, 4.153, 24.972], [3.917, 0.636, 20.453], [1.208, 0.655, 23.448], [9.123, 5.902, 24.544], [1.435, 2.229, 19.365], [0.028, 0.583, 17.692], [6.457, 7.655, 23.44], [3.854, 7.84, 20.649], [2.682, 5.905, 20.828], [3.921, 4.069, 21.169], [5.245, 7.475, 17.432], [2.616, 2.401, 22.966], [5.298, 4.131, 19.718], [5.338, 2.405, 23.153], [7.741, 2.371, 20.734], [6.641, 3.989, 21.251], [10.244, 1.032, 13.195], [10.497, 3.923, 13.979], [3.123, 5.939, 10.846], [0.768, 3.929, 17.507], [3.817, 5.619, 12.703], [7.476, 4.398, 15.275], [8.847, 4.354, 19.015], [0.209, 7.812, 19.478], [2.272, 6.054, 13.853], [1.895, 0.328, 14.788], [8.547, 0.471, 17.18], [6.594, 2.529, 15.324], [6.027, 5.776, 16.133], [8.376, 6.121, 17.13], [8.865, 6.976, 19.587], [1.746, 9.862, 16.831], [8.604, 2.167, 16.109], [6.382, 0.848, 16.931], [4.114, 7.799, 12.417], [5.939, 7.806, 13.285], [7.389, 1.189, 13.163], [6.586, 5.7, 18.981], [5.741, 9.244, 16.389], [4.992, 9.329, 14.328], [7.226, 7.705, 15.026], [0.021, 0.668, 19.724], [4.93, 3.832, 16.463], [2.897, 9.29, 13.475], [1.405, 1.977, 13.759], [5.943, 9.554, 19.25], [9.576, 4.264, 15.962], [1.442, 0.644, 21.368], [0.079, 8.254, 17.502]]}, "structure_after_r2SCAN": {"cell_angstrom": [10.5, 10.5, 30.0], "elements": "O O O O O O O O Si O Si O O O Si O Si O O Si O Si O O Si Si Si O O O Si O O O Si O Si O O O Si O O O O O O O O Si Si Si Si O Si O O O O Si O O Si O Si O Si O O O Si Si Hf O O Hf Hf O O O O Hf O O O O O Hf O Hf O O O O Hf O O Hf O Hf O Hf O O O O O O Hf O O O O Hf Hf Hf O Hf O O Hf O O O Hf O Hf O O O Hf Hf O O Hf O Hf O O O Hf O Hf O O O O O Zr O O Zr O O Zr Dy Dy O O Dy O O O Zr O O Dy O O Zr O Dy Zr O Dy O O", "tags": "001010101101101100101000000111100101010101101000101000101111001110101011212122221212212111121121211212122211222212112122112122122122112111121211111111111111111111111111111111111", "positions_angstrom": [[5.346, 7.885, 5.345], [6.791, 5.822, 5.746], [7.129, 1.582, 10.252], [0.037, 2.566, 6.561], [6.015, 6.064, 11.732], [3.437, 4.273, 7.98], [8.343, 4.694, 12.233], [1.665, 0.792, 5.593], [2.741, 7.375, 10.432], [9.643, 1.818, 9.467], [1.586, 2.216, 6.355], [7.304, 4.864, 9.796], [1.391, 8.083, 11.37], [2.336, 8.826, 7.092], [8.248, 0.934, 9.257], [1.549, 3.23, 9.596], [7.77, 0.373, 6.194], [4.191, 5.452, 5.722], [6.175, 3.462, 11.818], [1.474, 7.513, 7.568], [4.989, 1.227, 11.901], [8.383, 5.905, 6.015], [7.542, 0.557, 7.79], [5.347, 9.317, 7.542], [9.937, 8.491, 5.805], [5.214, 8.133, 8.656], [2.143, 9.734, 5.731], [10.546, 3.276, 11.57], [6.644, 8.157, 9.48], [3.95, 8.24, 9.624], [1.481, 6.557, 14.98], [5.153, 6.782, 7.741], [8.458, 3.424, 7.881], [3.233, 3.301, 12.385], [2.932, 2.97, 8.795], [1.849, 8.162, 14.945], [5.375, 6.476, 6.144], [9.855, 8.499, 12.876], [8.534, 5.994, 7.641], [4.773, 6.245, 13.968], [9.028, 3.075, 6.383], [7.268, 8.967, 11.91], [9.906, 4.59, 9.524], [8.937, 9.77, 5.895], [0.002, 5.962, 12.053], [9.098, 7.178, 5.269], [3.725, 9.862, 5.29], [1.899, 6.135, 6.788], [8.605, 9.998, 9.937], [8.52, 4.809, 8.751], [7.871, 8.62, 10.415], [2.922, 4.879, 6.549], [5.168, 9.394, 5.913], [10.449, 7.977, 7.26], [7.966, 5.864, 18.244], [0.84, 8.941, 5.026], [9.129, 7.579, 10.547], [2.434, 0.954, 11.944], [-0.169, 6.41, 15.122], [0.01, 3.138, 9.949], [6.382, 10.398, 5.48], [2.355, 1.893, 7.742], [-0.152, 7.521, 11.671], [3.902, 2.354, 9.916], [6.469, 1.856, 11.702], [8.192, 1.866, 5.686], [3.608, 1.985, 11.489], [2.261, 3.598, 5.758], [1.695, 7.282, 9.118], [8.988, 4.465, 5.531], [9.928, 4.513, 12.465], [6.973, 4.837, 11.39], [3.633, 2.406, 24.07], [1.19, 7.712, 20.823], [2.344, 4.159, 24.44], [2.702, 3.886, 16.562], [0.967, 4.158, 22.97], [-0.155, 9.408, 22.673], [7.625, 5.901, 22.479], [7.62, 9.403, 22.479], [1.342, 9.517, 18.814], [3.63, 9.406, 24.07], [8.934, 9.953, 14.973], [5.098, 5.907, 22.672], [4.784, 7.656, 24.491], [7.626, 9.028, 16.886], [2.371, 9.406, 22.487], [8.782, 10.261, 13.054], [9.424, 2.531, 20.007], [0.073, 3.985, 18.995], [0.907, 5.935, 18.997], [7.589, 7.655, 24.431], [3.626, 10.373, 16.995], [2.344, 5.78, 16.122], [0.967, 7.659, 22.972], [2.288, 2.892, 15.016], [2.339, 0.656, 24.442], [5.161, 7.49, 18.983], [9.417, 9.348, 20.0], [3.635, 5.906, 24.068], [8.132, 0.667, 18.89], [6.218, 4.158, 22.965], [6.536, 0.66, 20.899], [10.03, 7.659, 24.495], [4.786, 4.157, 24.492], [2.341, 7.659, 24.443], [6.134, 2.44, 18.728], [1.197, 4.146, 20.774], [8.878, 9.406, 24.063], [2.375, 5.91, 22.486], [-0.152, 2.408, 22.674], [5.094, 9.408, 22.675], [3.848, 5.782, 18.852], [8.88, 2.407, 24.063], [4.802, 0.869, 18.233], [2.509, 9.492, 20.443], [4.781, 0.657, 24.494], [2.556, 2.384, 20.357], [7.588, 0.659, 24.428], [10.028, 0.657, 24.492], [8.836, 7.935, 15.638], [6.379, 7.802, 20.647], [7.591, 4.16, 24.44], [3.6, 2.777, 18.395], [6.211, 0.658, 22.962], [7.622, 2.415, 22.48], [7.386, 9.47, 20.22], [-0.15, 5.909, 22.679], [10.032, 4.156, 24.494], [3.669, 0.634, 20.012], [0.965, 0.658, 22.97], [8.88, 5.905, 24.066], [1.172, 2.24, 18.948], [-0.227, 0.588, 17.29], [6.214, 7.658, 22.962], [3.605, 7.842, 20.191], [2.454, 5.917, 20.354], [3.69, 4.077, 20.67], [4.983, 7.542, 17.011], [2.373, 2.404, 22.488], [5.066, 4.13, 19.201], [5.095, 2.408, 22.674], [7.462, 2.349, 20.285], [6.4, 4.001, 20.745], [10.184, 0.967, 12.788], [10.341, 3.839, 13.882], [2.968, 5.772, 10.682], [0.63, 3.908, 17.102], [3.566, 5.421, 12.518], [7.243, 4.467, 14.91], [8.684, 4.421, 18.294], [-0.03, 7.828, 19.033], [2.024, 5.882, 13.592], [1.667, 0.365, 14.486], [8.281, 0.491, 16.802], [6.361, 2.602, 15.013], [5.819, 5.842, 15.795], [8.079, 6.274, 16.664], [8.642, 6.956, 19.178], [1.497, 9.851, 16.44], [8.323, 2.249, 15.847], [6.12, 0.856, 16.509], [3.718, 7.68, 11.995], [5.667, 7.812, 12.938], [7.289, 1.313, 13.0], [6.359, 5.714, 18.493], [5.487, 9.281, 15.941], [4.639, 9.279, 13.899], [6.94, 7.774, 14.593], [-0.226, 0.694, 19.292], [4.789, 3.926, 16.242], [2.529, 9.313, 13.106], [1.303, 2.037, 13.442], [5.704, 9.557, 18.811], [9.285, 4.31, 15.763], [1.193, 0.639, 20.903], [-0.191, 8.273, 17.06]]}, "notes_on_the_results": {"known_limit": "Where our DFT code holds a lanthanide's 4f shell in the core, it uses pslibrary's PAW files with an added f projector. That projector was set by agreement with VASP, so a repeat in VASP isn't wholly independent. "}, "run_times": ["melt and quench of 2 cells with the learned potential PET-MAD, 64 runs (177 atoms): 2,281 to 5,021 s each on 4 vCPUs (AMD EPYC, Intel Xeon).", "r²SCAN relaxation in our DFT code, 128 runs (177 atoms): 111 to 1,542 s each on 16 vCPUs (AMD EPYC, Intel Xeon).", "HSE06 single point in our DFT code, 4 runs (177 atoms): 526 to 774 s each on 16 vCPUs (AMD EPYC)."]}